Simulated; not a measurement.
{"formula": "KTl2InBr6", "space_group": "R-3", "property": "effective masses", "method": {"name": "r²SCAN+rVV10 without spin–orbit coupling or phonons, as the bare bands' conductivity masses, averaged over each edge's carriers at 300 K", "program": "The DFT code and BoltzTraP2 26.3.1", "known_error": "In our tests against HSE06 with spin–orbit coupling, r²SCAN's mean masses were 8% off for the electrons of 12 semiconductors and 13% off for the holes of nine, which were mostly too light."}, "notes": ["A carrier's mass is the harmonic mean over directions.", "The distance to the next band is the least at one k-point, among the states within 0.1 eV of the edge.", "Spin–orbit coupling on its heavy atoms can change the masses markedly.", "Coordinates of k are in the reciprocal axes of the conventional cell.", "The remaining notes are on the crystal's structure and ground state.", "Without spin–orbit coupling, the gap in r²SCAN+rVV10 of a halide of Tl or Pb is typically about 10% too narrow."], "values": {"electron_mass_mₑ": 2.2, "electron_masses_by_direction_mₑ": {"in the ab plane": 4.0, "along c": 1.1}, "electron_density_of_states_mass_mₑ": 2.7, "effective_density_of_conduction_states_at_300_K_per_cm3": 1.1e+20, "conduction_bottom_at": "Γ", "distance_to_the_next_conduction_band_eV": 1.53, "hole_mass_mₑ": 2.2, "hole_masses_by_direction_mₑ": {"in the ab plane": 1.7, "along c": 6.7}, "hole_density_of_states_mass_mₑ": 2.8, "effective_density_of_valence_states_at_300_K_per_cm3": 1.2e+20, "valence_top_at": "zone-boundary point k = (0, 0, 1.5)", "distance_to_the_next_valence_band_eV": 0.15}, "structure": {"cell": {"a": 8.258, "c": 17.647}, "sites": [["K", "3a", 0, 0, 0], ["Tl", "6c", 0, 0, 0.2664], ["In", "3b", 0, 0, 0.5], ["Br", "18f", 0.0435, 0.284, 0.5877]], "relaxed_in": "r²SCAN+rVV10", "starting_structure": "a calculated one from the Alexandria database"}, "ground_state": {"method": "r²SCAN+rVV10", "program": "dft", "energy_above_hull_meV_per_atom": 32, "magnetic_order": "none"}, "notes_on_the_results": {"notes": ["The remaining notes are on the crystal's structure and ground state.", "The crystal's relaxation began in space group R3 with 10 atoms in the primitive cell, and ended within 0.03 Å of the higher symmetry of space group R-3."]}, "run_times": {"this_property": ["r²SCAN+rVV10 single point with band energies (10 atoms, 3×3×3 k-mesh, bands at 30 k-points): 18 s on 4 vCPUs (Intel Xeon).", "r²SCAN+rVV10 single point with band energies, 4 runs (10 atoms, 3×3×3 k-mesh): from 11 s (bands at 149 k-points) to 15 s (bands at 320 k-points) on 16 vCPUs (Intel Xeon), summing to 52 s.", "BoltzTraP2, band interpolation and Boltzmann transport (10 atoms, 3 bands, 369 irreducible k-points): 3 s on 4 vCPUs (AMD EPYC).", "Together these used 15 vCPU-minutes."]}}